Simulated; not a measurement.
{"formula": "Pd2PtCu2Au2", "space_group": "C2/m", "property": "plasma frequency and Fermi velocity", "method": {"name": "r²SCAN", "program": "The DFT code and BoltzTraP2 26.3.1", "known_error": "In our tests on 28 metals, its plasma frequencies missed the measured ones by 13% in the median and were mostly too high, most of all in the magnets Fe and FeSn, at 1.7 and 2.6 times the measured."}, "notes": ["BoltzTraP2 interpolated the bands from 4193 irreducible k-points. The sums over the Fermi surface are at 300 K, without spin–orbit coupling. The plasma frequency is Drude's, unscreened. All electrons are taken to have one mean free path λ, which isn't calculated. Correlations that make electrons heavier are left out."], "structure": {"cell": {"a": 8.769, "b": 3.84, "c": 6.234, "beta": 98.17}, "sites": [["Pd", "4i", 0.2825, 0, 0.8594], ["Pt", "2a", 0, 0, 0], ["Cu", "4i", 0.4303, 0, 0.2753], ["Au", "4i", 0.139, 0, 0.4275]], "relaxed_in": "r²SCAN", "starting_structure": "a calculated one from the Alexandria database"}, "values": {"plasma_frequency_eV": 4.13, "rms_fermi_velocity_1e5_m_per_s": 4.45, "resistivity_times_mean_free_path_1e-16_ohm_m2": 16.1, "lowest_plasma_frequency_eV": 4.02, "highest_plasma_frequency_eV": 4.31, "resistivity_times_mean_free_path_along_best_axis_1e-16_ohm_m2": 14.3, "resistivity_times_mean_free_path_along_worst_axis_1e-16_ohm_m2": 17.4}, "ground_state": {"method": "r²SCAN", "program": "dft", "energy_above_hull_meV_per_atom": 63, "magnetic_order": "none"}, "notes_on_the_results": {"notes": ["The plasma frequency is 4.31 eV at 24° from [10−1], 4.06 at 5° from [101] and 4.02 along b, with a root mean square of 4.13. On their own k-mesh, these sums have 0.49 states per eV and atom at the Fermi level.", "The resistivity times λ is 14.3 × 10⁻¹⁶ Ω m² along a, 16.8 normal to the ab plane and 17.4 along b, with a harmonic mean of 16.1."]}, "run_times": {"this_property": ["r²SCAN single point with band energies, 11 runs (7 atoms, 480 k-points): from 10 s (bands at 216 k-points) to 18 s (bands at 1,048 k-points) on 16 vCPUs (AMD EPYC), summing to 2.6 min.", "BoltzTraP2, band interpolation and Boltzmann transport, 3 runs (7 atoms, 6 bands): from 13 s (216 irreducible k-points) to 23 s (1,513 irreducible k-points) on 4 vCPUs (AMD EPYC), summing to 53 s.", "BoltzTraP2, band interpolation and Boltzmann transport (7 atoms, 6 bands, 4,193 irreducible k-points): 51 s on 32 vCPUs (AMD EPYC).", "Together these used 73 vCPU-minutes."]}}